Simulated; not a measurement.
{"material": "AlN with Sc on 50% of the cation sites, with the dopants in quasi-random arrangement 3, stress-free", "series": ["AlN with 24 Sc on cation sites, in a cell of 48 formula units, stress-free: the dopants' arrangement changes", "AlN with n Sc on cation sites, in a cell of 48 formula units, with the dopants in quasi-random arrangement 3, stress-free: the number n changes"], "method": "Plane-wave PAW DFT in our DFT code, with static nuclei, in a neutral periodic cell of 48 formula units, Al24Sc24N48. Structures were searched with the learned potential PET-MAD, which also proposed the steps, and relaxed on r²SCAN+rVV10's forces at the k-point (¼, ¼, ¼). Values in r²SCAN, PBEsol and LDA are each relaxed again in that functional, on its own lattice, and HSE06's are single points on the r²SCAN+rVV10 structures. Energies, gaps and charges are taken on four k-points that include Γ, after a search for lower electronic states, which also tries spin in the main method, and in the others if the gap is narrow. A gap is between the last filled and the first empty level there, a defect's included. The smooth cutoff is centred at 570 eV, or 510 eV in HSE06. The cell's size and c/a are free, and it keeps its hexagonal or cubic shape. The cations are in one fixed quasi-random arrangement. Coordinations are Hoppe's effective ones, with their weighted bond lengths. The layered structure is the wurtzite's own cell, relaxed with each column's mean buckling held at zero, so it needn't be a minimum. Rock salt and zinc blende have a quasi-random arrangement of their own. Two cells' levels are lined up by the mean electrostatic potential at their N atoms. There is no vibrational, surface or interface energy.", "known_errors": ["The checks against measurements give mean differences, for r²SCAN+rVV10 unless another method is named. Our marks were set beforehand. A value's is in brackets, and changes between compositions or stresses have to be within 50% of their size, with 80% going the right way.", "The lattice constant a, against AlScN and GaScN films: 0.8% off on 13 values (mark 1%); the changes are 31% off; 9 of 9 go the right way. This met our marks.", "The ratio c/a, against AlScN, AlBN, GaScN and ZnMgO films: 0.9% off on 20 values (mark 1.5%); the changes are 33% off; 12 of 12 go the right way. This met our marks.", "The HSE06 gap, against AlScN, AlBN, AlYN and ZnMgO films: 12% off on 13 values (mark 10%); the changes are 39% off; 7 of 8 go the right way. This missed our marks.", "The dopant's share past which rock salt is lower than wurtzite, against where it first appears in films: 33% off on 4 values (mark 25%). This missed our marks. It's 49% against 35 to 40% in AlScN, 37% against 58% in ZnMgO, and 19% against 30% in AlCrN.", "Other dopants weren't checked, nor the effects of vacancies or strain.", "VASP's r²SCAN+rVV10 differs by 1% on 7 energies (of 339 meV per formula unit on average).", "In undoped crystals, on 33 energies (of 350 meV per formula unit on average), the differences from the RPA are 3% for r²SCAN+rVV10, 5% for r²SCAN, 9% for PBEsol, 6% for LDA and 4% for HSE06.", "A doped cell's stress-free phases are searched twice, the second time harder. So a lower form may remain.", "Another quasi-random arrangement of the dopants changed 36 energies between phases by 5% on average, and 27 meV per formula unit at most."], "doubts": ["Some of these results are doubtful; see the notes after them."], "energy_over_the_wurtzite_phase_meV_per_formula_unit": {"layered hexagonal (held flat)": {"r²SCAN+rVV10": 15.0, "r²SCAN": 23.7, "HSE06": 14.1, "methods_agree_on_the_sign": "yes among these, but the wurtzite phase isn't kept in PBEsol and LDA"}, "rock salt": {"r²SCAN+rVV10": -9.2, "r²SCAN": 36.4, "HSE06": 7.7, "methods_agree_on_the_sign": "no among these, but the wurtzite phase isn't kept in PBEsol and LDA"}, "zinc blende": {"r²SCAN+rVV10": 147.4, "r²SCAN": 142.5, "HSE06": 148.9, "methods_agree_on_the_sign": "yes among these, but the wurtzite phase isn't kept in PBEsol and LDA"}}, "lowest_of_these": {"r²SCAN+rVV10": "rock salt", "r²SCAN": "wurtzite", "HSE06": "wurtzite"}, "changes": {"from": "AlN with Sc on 50% of the cation sites, stress-free", "the wurtzite phase's own energy, in meV per formula unit": {"r²SCAN+rVV10": 2.1, "r²SCAN": 2.0, "HSE06": 1.8, "methods_agree_on_the_sign": "too close to tell among these, but the wurtzite phase isn't kept in PBEsol and LDA"}, "the layered hexagonal (held flat) phase's energy over the wurtzite phase's, in meV per formula unit": {"r²SCAN+rVV10": 2.2, "r²SCAN": 2.5, "HSE06": 2.1, "methods_agree_on_the_sign": "yes among these, but the wurtzite phase isn't kept in PBEsol and LDA", "note": "The other case's record lists a doubt on this."}, "the rock salt phase's energy over the wurtzite phase's, in meV per formula unit": {"r²SCAN+rVV10": -3.3, "r²SCAN": -3.0, "HSE06": -2.8, "methods_agree_on_the_sign": "yes among these, but the wurtzite phase isn't kept in PBEsol and LDA", "note": "The other case's record lists a doubt on this."}, "the zinc blende phase's energy over the wurtzite phase's, in meV per formula unit": {"r²SCAN+rVV10": -4.5, "r²SCAN": -4.3, "HSE06": -3.9, "methods_agree_on_the_sign": "yes among these, but the wurtzite phase isn't kept in PBEsol and LDA", "note": "The other case's record lists a doubt on this."}, "the wurtzite phase's gap, in eV": {"r²SCAN+rVV10": 0.03, "r²SCAN": -0.02, "HSE06": 0.03, "methods_agree_on_the_sign": "too close to tell among these, but the wurtzite phase isn't kept in PBEsol and LDA", "note": "The other case's record lists a doubt on this."}, "the wurtzite phase's last filled and first empty levels, in eV": {"HSE06": [-0.03, 0.0]}}, "phases": {"wurtzite": {"search": "PET-MAD relaxed 51 starts, of which 51 kept this phase, and r²SCAN+rVV10 refined 2.", "r²SCAN+rVV10": {"a_A": 3.381, "c_A": 4.832, "c_over_a": 1.429, "mean_u": 0.419, "least_and_most_buckling_of_a_column_A": [0.21, 0.53], "volume_per_cation_site_A3": 23.92, "by_element": {"Al": {"coordination": 3.9, "bond_A": 1.915, "bader_charge_e": 2.49}, "Sc": {"coordination": 4.1, "bond_A": 2.094, "bader_charge_e": 1.88}, "N": {"coordination": 3.8, "bond_A": 1.984, "bader_charge_e": -2.19}}}, "r²SCAN": {"a_A": 3.375, "c_A": 4.89}, "gap_eV": {"r²SCAN+rVV10": 2.81, "r²SCAN": 3.02, "HSE06": 3.63}}, "layered hexagonal (held flat)": {"r²SCAN+rVV10": {"a_A": 3.498, "c_A": 4.343, "c_over_a": 1.242, "mean_u": 0.5, "least_and_most_buckling_of_a_column_A": [0.0, 0.0], "volume_per_cation_site_A3": 23.01, "by_element": {"Al": {"coordination": 4.5, "bond_A": 1.991, "bader_charge_e": 2.5}, "Sc": {"coordination": 4.9, "bond_A": 2.125, "bader_charge_e": 1.88}, "N": {"coordination": 4.6, "bond_A": 2.05, "bader_charge_e": -2.19}}}, "r²SCAN": {"a_A": 3.503, "c_A": 4.35}, "PBEsol": {"a_A": 3.499, "c_A": 4.324}, "LDA": {"a_A": 3.471, "c_A": 4.286}, "gap_eV": {"r²SCAN+rVV10": 1.47, "r²SCAN": 1.5, "PBEsol": 1.07, "LDA": 1.0, "HSE06": 2.26}, "last_filled_and_first_empty_levels'_shifts_from_the_wurtzite_phase_eV": {"HSE06": [0.96, -0.41]}}, "rock salt": {"search": "PET-MAD relaxed 51 starts, of which 51 kept this phase, and r²SCAN+rVV10 refined 2.", "r²SCAN+rVV10": {"a_A": 4.29, "volume_per_cation_site_A3": 19.74, "by_element": {"Al": {"coordination": 5.8, "bond_A": 2.093, "bader_charge_e": 2.52}, "Sc": {"coordination": 5.9, "bond_A": 2.183, "bader_charge_e": 1.89}, "N": {"coordination": 5.8, "bond_A": 2.133, "bader_charge_e": -2.2}}}, "r²SCAN": {"a_A": 4.296}, "PBEsol": {"a_A": 4.283}, "LDA": {"a_A": 4.247}, "gap_eV": {"r²SCAN+rVV10": 1.24, "r²SCAN": 1.26, "PBEsol": 0.76, "LDA": 0.68, "HSE06": 1.98}, "last_filled_and_first_empty_levels'_shifts_from_the_wurtzite_phase_eV": {"HSE06": [0.81, -0.84]}}, "zinc blende": {"search": "PET-MAD relaxed 51 starts, of which 51 kept this phase, and r²SCAN+rVV10 refined 2.", "r²SCAN+rVV10": {"a_A": 4.613, "volume_per_cation_site_A3": 24.54, "by_element": {"Al": {"coordination": 4.0, "bond_A": 1.92, "bader_charge_e": 2.48}, "Sc": {"coordination": 4.0, "bond_A": 2.081, "bader_charge_e": 1.86}, "N": {"coordination": 3.8, "bond_A": 1.983, "bader_charge_e": -2.17}}}, "r²SCAN": {"a_A": 4.62}, "PBEsol": {"a_A": 4.61}, "LDA": {"a_A": 4.572}, "gap_eV": {"r²SCAN+rVV10": 3.08, "r²SCAN": 3.11, "PBEsol": 2.64, "LDA": 2.62, "HSE06": 3.89}, "last_filled_and_first_empty_levels'_shifts_from_the_wurtzite_phase_eV": {"HSE06": [-0.59, -0.33]}}}, "r²SCAN+rVV10_structure_of_the_wurtzite_phase": {"cell_A": [[10.143, 0.0, 0.0], [0.0, 11.712, 0.0], [0.0, 0.0, 9.663]], "fractional_positions": {"Al": "0.9991 0.0042 0.0037; 0.1707 0.2444 0.0075; 0.1760 0.4055 0.2620; 0.0035 0.0059 0.5064; 0.1772 0.2466 0.5042; 0.1763 0.9247 0.7637; 0.3314 0.0095 0.0123; 0.3384 0.1715 0.2558; 0.4971 0.2516 0.5170; 0.3325 0.1596 0.7562; 0.4975 0.4205 0.7588; 0.3279 0.4895 0.0053; 0.5050 0.9236 0.2553; 0.3401 0.4959 0.5064; 0.3392 0.6631 0.7618; 0.4912 0.9251 0.7554; 0.8368 0.2411 0.0018; 0.6634 0.0099 0.5139; 0.8258 0.2459 0.5111; 0.6630 0.1706 0.7533; 0.8278 0.4078 0.7627; 0.8394 0.7622 0.0135; 0.8299 0.9277 0.2613; 0.6658 0.6728 0.7658", "Sc": "0.0017 0.1682 0.2502; 0.0043 0.1676 0.7413; 0.1791 0.4099 0.7385; 0.0082 0.4873 0.9938; 0.1633 0.7522 0.9827; 0.0010 0.6618 0.2423; 0.1634 0.9221 0.2345; 0.9996 0.4859 0.4921; 0.1702 0.7533 0.5043; 0.9892 0.6626 0.7431; 0.4951 0.2464 0.9825; 0.4950 0.4100 0.2453; 0.3344 0.0063 0.4877; 0.4923 0.7600 0.9881; 0.3315 0.6604 0.2389; 0.4989 0.7520 0.5015; 0.6702 0.9968 0.9872; 0.6601 0.1600 0.2505; 0.8299 0.4082 0.2388; 0.6668 0.5027 0.9847; 0.6619 0.6759 0.2324; 0.6650 0.4968 0.5058; 0.8282 0.7568 0.4826; 0.8359 0.9177 0.7362", "N": "0.9834 0.9998 0.1997; 0.1818 0.2495 0.2059; 0.0007 0.1708 0.4750; 0.1840 0.4063 0.4655; 0.0188 0.9938 0.7021; 0.1846 0.2387 0.6970; 0.0036 0.1671 0.9652; 0.1813 0.4000 0.9516; 0.0158 0.4828 0.2209; 0.1651 0.7505 0.2034; 0.0007 0.6622 0.4714; 0.1547 0.9250 0.4490; 0.9887 0.4848 0.7193; 0.1799 0.7569 0.7319; 0.9839 0.6655 0.9701; 0.1683 0.9343 0.9672; 0.3474 0.0116 0.2134; 0.4911 0.2416 0.1955; 0.3397 0.1798 0.4525; 0.4928 0.4077 0.4661; 0.3335 0.0008 0.7049; 0.4960 0.2513 0.7200; 0.3178 0.1593 0.9498; 0.4877 0.4215 0.9554; 0.3204 0.4872 0.1998; 0.4903 0.7686 0.2074; 0.3329 0.6531 0.4569; 0.5153 0.9259 0.4537; 0.3501 0.5087 0.7022; 0.4994 0.7535 0.7296; 0.3303 0.6483 0.9612; 0.4811 0.9324 0.9495; 0.6675 0.9879 0.2032; 0.8290 0.2403 0.1966; 0.6598 0.1694 0.4716; 0.8267 0.3986 0.4551; 0.6518 0.0081 0.7140; 0.8179 0.2527 0.7062; 0.6794 0.1690 0.9504; 0.8345 0.3989 0.9620; 0.6629 0.5026 0.2013; 0.8374 0.7690 0.2189; 0.6616 0.6649 0.4480; 0.8318 0.9415 0.4662; 0.6663 0.5026 0.7339; 0.8160 0.7451 0.6988; 0.6792 0.6854 0.9674; 0.8525 0.9135 0.9500"}}, "notes_on_the_results": {"doubts": ["In PBEsol, the wurtzite phase flattened into the non-polar layered structure. It ended with a mean buckling of -0.01 Å, 24 columns flat, and its atoms 0.11 Å rms sideways from their sites.", "In LDA, the wurtzite phase flattened into the non-polar layered structure. It ended with a mean buckling of 0.0 Å, 24 columns flat, and its atoms 0.11 Å rms sideways from their sites."]}, "run_times": ["one phase's search with PET-MAD, and its r²SCAN+rVV10 relaxations in our DFT code, 6 runs (96 atoms): 99 to 243 s each on 8 vCPUs (AMD EPYC, Intel Xeon).", "one route's r²SCAN+rVV10 relaxations and elastic bands in our DFT code, with starts and steps from PET-MAD (96 atoms): 684 s on 8 vCPUs (AMD EPYC).", "r²SCAN+rVV10 single points in our DFT code, with a search for lower electronic states and Bader charges (96 atoms): 572 s on 8 vCPUs (AMD EPYC).", "the phases, bands and saddle relaxed again in r²SCAN, in our DFT code, with steps from PET-MAD (96 atoms): 838 s on 8 vCPUs (Intel Xeon).", "r²SCAN single points in our DFT code, with a search for lower electronic states (96 atoms): 588 s on 8 vCPUs (Intel Xeon).", "the phases, bands and saddle relaxed again in PBEsol, in our DFT code, with steps from PET-MAD (96 atoms): 177 s on 8 vCPUs (AMD EPYC).", "PBEsol single points in our DFT code, with a search for lower electronic states (96 atoms): 49 s on 8 vCPUs (AMD EPYC).", "the phases, bands and saddle relaxed again in LDA, in our DFT code, with steps from PET-MAD (96 atoms): 307 s on 8 vCPUs (Intel Xeon).", "LDA single points in our DFT code, with a search for lower electronic states (96 atoms): 844 s on 8 vCPUs (Intel Xeon).", "HSE06 single points in our DFT code, with a search for lower electronic states (96 atoms): 2,397 s on 16 vCPUs (Intel Xeon)."]}